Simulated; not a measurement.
{"formula": "TiTa3Cr8", "space_group": "P3m1", "property": "relaxed structure and formation energy", "method": {"name": "r²SCAN", "program": "dft", "known_error": "On alloys and other crystals with few anions or none in our tests, it missed measured formation enthalpies by 0.05 eV per atom and volumes by 1.5% on average. Its competing phases and elements may have used any of our builds. Put on one zero, their energies agreed within 0.13 meV per atom in nine of ten, but about one magnetic run in fifty ended in another state."}, "notes": ["A learned potential took the relaxation's first steps, and DFT finished it. No distortion of lower symmetry was looked for, except any that an order of spins or orbitals brings, so the crystal may be unstable against one.", "The values with spin–orbit coupling rest on a further run, with no atom moved. All the others leave it out.", "The hull is built from a list of measured and predicted phases of these elements, in the same method. Most of those were relaxed by a learned potential and then loosely by DFT, which in a few left the potential's cell as it was.", "In our tests the cohesive energies of 22 transition metals missed by 0.4 eV per atom on average, and a compound carries its elements' errors in proportion.", "The states at the Fermi level are averaged over about 0.1 eV.", "A label such as Ta1 counts that element's sites, in the structure's order.", "The formation energy is relative to ω-Ti (lower in r²SCAN than its usual form), bcc Ta and antiferromagnetic bcc Cr.", "r²SCAN puts the magnetic metals Cr, Fe and Co too low in energy beside many of their compounds, so one that has been made can seem unstable, most of all where that element is among its competing phases. In our tests, the formation energies of CoSb, Co₂P, Zr₂Co, HfCo₂, FeGe, FeSi and Cr₃Si lay about 0.1 to 0.2 eV per atom above measured ones, but those of Pt's alloys with Cr or Fe (CrPt₃, FePt, FePt₃ and Fe₃Pt) lay about as far below."], "structure": {"cell": {"a": 4.855, "c": 7.976}, "sites": [["Ti", "1a", 0, 0, 0], ["Ta", "1a", 0, 0, 0.3776], ["Ta", "1b", "1/3", "2/3", 0.4995], ["Ta", "1b", "1/3", "2/3", 0.8803], ["Cr", "1c", "2/3", "1/3", 0.4392], ["Cr", "1c", "2/3", "1/3", 0.939], ["Cr", "3d", 0.4972, 0.5028, 0.1884], ["Cr", "3d", 0.8366, 0.1634, 0.6901]], "relaxed_in": "r²SCAN", "before_relaxation": {"source": "a calculated one from the Alexandria database", "space_group": "P3m1", "cell": {"a": 4.884, "c": 8.018}, "sites": [["Ti", "1a", 0, 0, 0], ["Ta", "1a", 0, 0, 0.3775], ["Ta", "1b", "1/3", "2/3", 0.4995], ["Ta", "1b", "1/3", "2/3", 0.8802], ["Cr", "1c", "2/3", "1/3", 0.4392], ["Cr", "1c", "2/3", "1/3", 0.939], ["Cr", "3d", 0.4972, 0.5028, 0.1884], ["Cr", "3d", 0.8366, 0.1634, 0.6902]]}}, "values": {"formation_energy_eV_per_atom": 0.068, "energy_above_hull_meV_per_atom": 71, "cohesive_energy_eV_per_atom": 4.64, "band_gap_eV": 0.0, "states_at_fermi_level_per_eV_per_atom": 0.66, "unenhanced_sommerfeld_coefficient_mJ_per_K2_per_mol_of_atoms": 1.55, "density_g_per_cm3": 10.27, "volume_Å3_per_atom": 13.57, "magnetic_order": "none", "formation_energy_with_spin_orbit_eV_per_atom": 0.065, "band_gap_with_spin_orbit_eV": 0.0, "states_at_fermi_level_with_spin_orbit_per_eV_per_atom": 0.67, "dimensions_of_bonding": 3, "is_polar": true, "nearest_neighbours_Å": {"Cr–Cr": 2.38, "Ta–Cr": 2.82, "Ti–Cr": 2.83}, "neighbours": {"Ti": "12 Cr (3 at 2.83, 3 at 2.85 and 6 at 2.86 Å) and 4 Ta (3 at 2.96 and 1 at 3.01 Å)", "Ta1": "12 Cr (6 at 2.85 and 6 at 2.86 Å), 3 Ta at 2.97 Å and 1 Ti at 3.01 Å", "Ta2": "12 Cr (6 at 2.84 and 6 at 2.86 Å) and 4 Ta (3 at 2.97 and 1 at 3.04 Å)", "Ta3": "12 Cr (3 at 2.82, 3 at 2.84 and 6 at 2.86 Å), 3 Ti at 2.96 Å and 1 Ta at 3.04 Å", "Cr1": "6 Cr at 2.46 Å and 6 Ta (3 at 2.84 and 3 at 2.85 Å) [icosahedron]", "Cr2": "6 Cr at 2.45 Å, 3 Ta at 2.84 Å and 3 Ti at 2.85 Å [icosahedron]", "Cr3": "6 Cr at 2.39 to 2.47 Å, 4 Ta (1 at 2.82, 1 at 2.84 and 2 at 2.86 Å) and 2 Ti at 2.86 Å [icosahedron]", "Cr4": "6 Cr at 2.38 to 2.48 Å, 1 Ti at 2.83 Å and 5 Ta (1 at 2.85 and 4 at 2.86 Å) [icosahedron]"}, "lowest_mixture_of_other_formulas": [{"formula": "Cr", "share_of_atoms": 0.667}, {"formula": "Ta", "space_group": "P-42_1m", "share_of_atoms": 0.25, "formation_energy_eV_per_atom": -0.01, "lies_below_the_elements_reference": true, "structure_is_from": "the Materials Project"}, {"formula": "Ti", "share_of_atoms": 0.083}], "energy_above_that_mixture_meV_per_atom": 71}, "notes_on_the_results": {"notes": ["Another structure of this formula, one built by analogy with a form of TiTa₃Fe₈, in space group R3m, lies 16 meV per atom below the crystal. That structure has a formation energy of 0.052 eV per atom and 13.5 Å³ per atom, and is listed with 12 atoms in its primitive cell. On its own mesh of k-points, that structure's gap is zero in r²SCAN.", "No lower state came from starting with parallel or opposed spins."]}, "run_times": {"relaxation_and_ground_state": ["The learned potential PET-OMat, first guess at the structure, which DFT may not use (12 atoms): 8 s on 4 vCPUs (AMD EPYC).", "r²SCAN single point, 20 runs (12 atoms): from 24 s (243 k-points, light settings) to 88 s (243 k-points, spin-polarised, light settings) on 4 vCPUs (Intel Xeon), summing to 20 min.", "r²SCAN single point, 9 runs (spin-polarised, light settings): from 24 s (12 atoms, 243 k-points) to 1.9 min (24 atoms, 144 k-points) on 16 vCPUs, summing to 10 min.", "r²SCAN relaxation, 5 runs (12 atoms): from 8 s (288 k-points, 5 steps) to 84 s (243 k-points, spin-polarised, 7 steps) on 16 vCPUs, summing to 5.0 min.", "r²SCAN single point (12 atoms, 240 k-points, spin-polarised, light settings): 3.6 min on 16 vCPUs (Intel Xeon).", "r²SCAN single point with band energies (12 atoms, 320 k-points, bands at 190 k-points): 33 s on 16 vCPUs (Intel Xeon).", "r²SCAN single point with density of states (12 atoms, 144 k-points, 1,152-point k-mesh for the density of states): 12 s on 16 vCPUs (Intel Xeon).", "r²SCAN+SOC single point with density of states (12 atoms, 144 k-points, 1,152-point k-mesh for the density of states): 54 s on 16 vCPUs (Intel Xeon).", "Together these used 6.8 vCPU-hours."]}}